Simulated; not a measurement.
{"formula": "LiAmTiO4", "space_group": "P4/nmm", "property": "relaxed structure and formation energy", "method": {"name": "r²SCAN", "program": "dft", "known_error": "On compounds of Pa to Cm in our tests, with or without rVV10, it missed over 50 measured formation enthalpies by 0.07 to 0.08 eV per atom and 147 volumes by 2.2% on average."}, "notes": ["DFT took every step of the relaxation. No distortion of lower symmetry was looked for, except any that an order of spins or orbitals brings, so the crystal may be unstable against one.", "The values with spin–orbit coupling rest on a further run, with no atom moved and the spins started along c. All the others leave it out. With Pa to Cm we haven't tested the coupling's effect on the formation energy against measurement, and it can differ much between functionals and between programs.", "The hull is built from a list of measured and predicted phases of these elements, in the same method. Most of those were relaxed by a learned potential and then loosely by DFT, which in a few left the potential's cell as it was.", "In our tests the cohesive energies of 22 transition metals missed by 0.4 eV per atom on average, and a compound carries its elements' errors in proportion.", "In our tests the cohesive energies of Th to Cm missed by up to 1 eV per atom.", "The density takes Am's mass number as 243.", "A label such as O1 counts that element's sites, in the structure's order.", "Our list of phases has no other structure of this formula, so none was compared.", "Nearly all the compounds of Am from which the hull is built are copies of like elements' compounds, so a missing competing phase is likelier than usual.", "A partly filled 5f shell has several states in r²SCAN, and a calculation can end in one that is up to 0.1 eV per atom above the lowest, with another gap and another ranking of the magnetic orders. In our tests against measurement, r²SCAN bound trivalent americium too weakly, by about 0.8 eV for each Am atom, and tetravalent by 0.4. So it can make americium divalent where it really isn't.", "The moments on americium are the spins alone, without the orbital moment. In trivalent americium, the usual kind, the orbital moment cancels the spin, so americium may really have no moment.", "Americium has no stable isotope, so this crystal is radioactive.", "Without a U, r²SCAN can turn an insulating oxide or halide with moments into a metal.", "r²SCAN can give a metal moments that are too large, or that the real one lacks, and can choose the wrong order."], "caution": "Some of these results are doubtful; see the notes after them.", "values": {"formation_energy_eV_per_atom": -3.092, "energy_above_hull_meV_per_atom": 55, "cohesive_energy_eV_per_atom": 5.94, "band_gap_eV": 0.0, "states_at_fermi_level_per_eV_per_atom": 0.14, "unenhanced_sommerfeld_coefficient_mJ_per_K2_per_mol_of_atoms": 0.32, "density_g_per_cm3": 7.23, "volume_Å3_per_atom": 11.88, "magnetic_order": "ferromagnetic", "kind_of_order_is_decided_in_this_method": false, "net_moment_μB_per_formula_unit": 6.0, "formation_energy_with_spin_orbit_eV_per_atom": -3.113, "band_gap_with_spin_orbit_eV": 0.0, "states_at_fermi_level_with_spin_orbit_per_eV_per_atom": 0.22, "dimensions_of_bonding": 3, "is_polar": false, "nearest_neighbours_Å": {"Ti–O": 1.78, "Li–O": 2.0, "Am–O": 2.31}, "neighbours": {"Li": "4 O at 2.00 Å [LiO₄, with angles of 98 and 137°]", "Am": "9 O (1 at 2.31, 4 at 2.47 and 4 at 2.67 Å)", "Ti": "6 O (1 at 1.78, 4 at 1.92 and 1 at 2.57 Å) [TiO₅ square pyramid]", "O1": "5 Am (1 at 2.31 and 4 at 2.67 Å) and 1 Ti at 2.57 Å", "O2": "1 Ti at 1.78 Å and 4 Li at 2.00 Å", "O3": "2 Ti at 1.92 Å (151° apart) and 2 Am at 2.47 Å"}, "shortest_distances_of_other_pairs_Å": {"Li–Li": 2.63, "Li–Ti": 3.13, "Am–Ti": 3.37, "Am–Am": 3.72, "Ti–Ti": 3.72}, "lowest_mixture_of_other_formulas": [{"formula": "Am2TiO5", "space_group": "Pnma", "share_of_atoms": 0.571, "formation_energy_eV_per_atom": -3.355, "structure_is_by_analogy": true}, {"formula": "Li2TiO3", "space_group": "C2/c", "share_of_atoms": 0.429, "formation_energy_eV_per_atom": -2.871, "structure_is_from": "the Materials Project"}], "energy_above_that_mixture_meV_per_atom": 55}, "structure": {"origin_choice": 2, "cell": {"a": 3.718, "c": 12.027}, "sites": [["Li", "2a", 0.75, 0.25, 0], ["Am", "2c", 0.25, 0.25, 0.3847], ["Ti", "2c", 0.25, 0.25, 0.7906], ["O", "2c", 0.25, 0.25, 0.5766], ["O", "2c", 0.25, 0.25, 0.9387], ["O", "4f", 0.75, 0.25, 0.2499]], "relaxed_in": "r²SCAN", "before_relaxation": {"source": "a guess, made by putting other elements into another crystal's structure, with its cell estimated from like compounds, by learned potentials and a fit to DFT's volumes", "space_group": "P4/nmm", "origin_choice": 2, "cell": {"a": 3.715, "c": 12.159}, "sites": [["Li", "2a", 0.75, 0.25, 0], ["Am", "2c", 0.25, 0.25, 0.3841], ["Ti", "2c", 0.25, 0.25, 0.7902], ["O", "2c", 0.25, 0.25, 0.5748], ["O", "2c", 0.25, 0.25, 0.9371], ["O", "4f", 0.75, 0.25, 0.2505]]}}, "notes_on_the_results": {"notes": ["The states at the Fermi level are averaged over about 0.1 eV. Its bands overlap so little that this average may be what gives it most of them, so they and the Sommerfeld coefficient are only rough.", "Through its 4 O, Li shares edges with 4 Li, and corners with 4 Li (Li–O–Li 137°) and 4 Ti. Through its 9 O, Am shares faces with 4 Am and 4 Ti, edges with 4 Am, and corners with 4 Am and 1 Ti. Through its 6 O, Ti shares faces with 4 Am, and corners with 4 Li, 1 Am and 4 Ti (Ti–O–Ti 151°).", "The formation energy is relative to bcc Li, distorted double hcp Am (antiferromagnetic in r²SCAN, unlike the real metal), ω-Ti (lower in r²SCAN than its usual form) and O₂ molecules.", "The relaxed crystal is itself among the listed phases, one built by analogy with a form of LiNdTiO₄.", "The magnetic order is undecided, since an order that lay near or below parallel spins in rougher runs has no final run on this structure.", "A distortion to a lower symmetry shifts atoms by up to 0.10 Å, which is averaged out in the structure that is given. Before that averaging, half of Am has 9 O (5 at 2.35 to 2.43 and 4 at 2.73 to 2.75 Å) and half has 9 O at 2.27 to 2.60 Å.", "It has no gap, as the valence and conduction bands overlap, by at least 0.04 eV. r²SCAN puts the filled 5f levels of americium too high and the empty ones too low, which can close a gap, and then makes its magnetic order unreliable.", "With spin–orbit coupling it has no gap, as the valence and conduction bands, of both spins together, overlap by at least 0.07 eV. Without it there is none, as they overlap by at least 0.04 eV. The two overlaps come from different k-points, so a change in them needn't all be the coupling's."]}, "run_times": {"relaxation_and_ground_state": ["r²SCAN single point, 7 runs (spin-polarised): from 29 s (14 atoms, 50 k-points) to 49 s (14 atoms, 128 k-points, light settings) on 4 vCPUs (Intel Xeon), summing to 5.0 min.", "r²SCAN single point, 14 runs (spin-polarised): from 13 s (14 atoms, 588 k-points) to 7.2 min (56 atoms, 32 k-points, light settings) on 16 vCPUs, summing to 28 min.", "r²SCAN relaxation, 5 runs (spin-polarised): from 49 s (14 atoms, 256 k-points, 10 steps) to 1.7 h (56 atoms, 256 k-points, 8 steps) on 16 vCPUs, summing to 2.0 h.", "r²SCAN single point with band energies, 3 runs (28 atoms, 270 k-points, spin-polarised): from 79 s (bands at 26 k-points) to 6.7 min (bands at 204 k-points) on 16 vCPUs, summing to 12 min.", "r²SCAN single point with density of states (28 atoms, 56 k-points, 448-point k-mesh for the density of states, spin-polarised): 2.3 min on 16 vCPUs (Intel Xeon).", "r²SCAN+SOC single point with density of states (28 atoms, 56 k-points, 448-point k-mesh for the density of states): 25 min on 16 vCPUs (Intel Xeon).", "r²SCAN+SOC single point with band energies (28 atoms, 56 k-points, bands at 21 k-points): 5.4 min on 16 vCPUs (AMD EPYC).", "Together these used 51 vCPU-hours."]}}